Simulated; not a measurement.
{"material": "GaN/In₀.₃₁₂₅Al₀.₃₇₅Ga₀.₃₁₂₅N on GaN(0001)", "family": "junctions of wurtzite nitrides and oxides", "design": {"substrate": "GaN", "face": "0001", "first": "GaN", "second": "In0.3125Al0.375Ga0.3125N"}, "junction": "GaN/In₀.₃₁₂₅Al₀.₃₇₅Ga₀.₃₁₂₅N on GaN(0001)", "substrate": "GaN", "face": "0001", "method": "VASP 6.6.1, with our DFT code for larger cells. Each layer is strained to the substrate's lattice and relaxed in r²SCAN+rVV10. Its band edges are HSE06's, plus the shift that spin–orbit coupling gives the valence edge in r²SCAN. A superlattice of the two, relaxed in r²SCAN, lines them up. An alloy's conduction edge is the centre of its lowest unfolded valley. For the second layer, our DFT code then relaxed the small cell and several random ones of 256 atoms in r²SCAN+rVV10, under the same strain, and calculated their levels in HSE06. The random cells' mean edges take the place of the small cell's. They are lined up with that cell by the mean potential at their atoms. The two programs' energies are matched at the small cell's highest filled and lowest empty levels, and our DFT code's unfolded weights are scaled to match VASP's in the small cell. The superlattice, the spin–orbit shift and the structures that are shown are the small cell's.", "check_against_measurements": {"summary": "Against ten measured wurtzite junctions, all with GaN or ZnO as one side, changes in the barrier for holes were worse than predicting none. That comes from ScAlN on GaN, which missed a second-hand value (Jin et al., 2020, as quoted by Lonergan et al., 2026) by 0.79 eV. Our DFT code gives the same barrier within 0.01, and the cause is unchecked. Scandium was left out of these rules after that was seen. The other nine missed by 0.07 on average, where their measured barriers average only 0.11 and none is over 0.25, so they miss the bar too. Of four barriers for electrons, two came out at about half the measured value, and one at over twice it. Larger barriers are unchecked, and the gaps weren't scored.", "properties": {"barrier for electrons": {"bar": "missed, with only four measured junctions against the six needed, which were 0.18 eV off on barriers that average 0.33", "least_change_taken_as_resolved": "0.35 eV"}, "barrier for holes": {"bar": "missed, with an error in a change of 0.25 eV, or 0.09 without one junction with scandium, where predicting no change has 0.17 and the bar is half of that", "least_change_taken_as_resolved": "0.35 eV"}}, "failed": {"barrier for holes, counting one junction with scandium, which was then left out of the family": "an error in a change of 0.25 eV, against a bar of 0.09 and 0.17 for predicting no change"}}, "limits": "The atoms are at rest and the interfaces abrupt. Each layer is taken as coherent and uniform, whether or not it could be grown so. This method's gaps are mostly too small, by up to about 0.3 eV in cubic III–V compounds, 0.5 in cubic II–VI ones and 0.9 in ZnO, so it can close a narrow gap that is really open. On this polar face the layers' polarisation gives them fields. The barriers are the steps at the interfaces, without those. In the second layer, the small cell lines indium up in a chain, which tends to lift and split its top valence levels. That is why the edges are from larger cells. The splitting and the structures that are shown, the superlattice's too, have the chain, and aren't the random alloy's. The random cells' standard errors are only from the scatter between them, and their edges aren't known to have converged with their size. In the second layer, the highest level of some random cells is a tail state with little of Γ's weight, and their band itself lies lower. The line-up is the mean over two cuts of the alloy's cell, of which the first is shown. The check against measurements was made without the larger cells, so it doesn't test that step.", "definition": "A barrier is the step in energy that a carrier meets in passing from the first layer into the second, as the mean of the superlattice's two interfaces. For electrons it is the second layer's conduction edge less the first's, and for holes the first layer's valence edge less the second's.", "barriers_eV": {"HSE06": {"electrons": -0.463, "holes": -0.03}, "HSE06 with spin–orbit coupling": {"electrons": -0.463, "holes": -0.028}}, "alignment_as_calculated": "of type I, with both carriers in the second layer, though its smaller barrier is near enough to zero for the method's error to change the type", "fields_along_0001_in_the_superlattices_layers_MV_per_cm": [1.7, -1.8], "first_layer": {"material": "GaN", "cell": "four atoms", "unstrained_a_by_Vegards_law_A": 3.182, "mean_strain_in_plane_percent": 0.0, "strain_along_growth_axis_percent": -0.0, "mean_tensile_stress_in_plane_GPa": 0.0, "mean_bond_lengths_A": {"Ga–N": 1.947}, "band_gap_eV": {"HSE06": 3.224, "HSE06 with spin–orbit coupling": 3.223}, "HSE06_valleys_above_conduction_edge_eV": {"Γ": [-0.0], "U": [2.18, 2.18, 2.18], "K": [3.11], "M": [3.15, 3.15, 3.15]}, "r2SCAN_splitting_of_top_two_valence_bands_eV": 0.004, "structure_before_relaxing": {"cell_A": [[3.182, 0.0, 0.0], [-1.591, 2.756, 0.0], [0.0, 0.0, 5.181]], "symbols": ["Ga", "N", "Ga", "N"], "positions_A": [[0.0, 1.837, 1.295], [0.0, 1.837, 3.238], [1.591, 0.919, 3.886], [1.591, 0.919, 0.648]]}, "structure_after_relaxing": {"cell_A": [[3.182, 0.0, 0.0], [-1.591, 2.756, 0.0], [0.0, 0.0, 5.181]], "symbols": ["Ga", "N", "Ga", "N"], "positions_A": [[0.0, 1.837, 1.291], [0.0, 1.837, 3.243], [1.591, 0.919, 3.881], [1.591, 0.919, 0.652]]}}, "second_layer": {"material": "In0.3125Al0.375Ga0.3125N", "cell": "one special quasirandom structure of 32 atoms, and 6 random cells of 256 for its edges", "unstrained_a_by_Vegards_law_A": 3.265, "mean_strain_in_plane_percent": -2.54, "strain_along_growth_axis_percent": 1.77, "mean_tensile_stress_in_plane_GPa": -10.2, "mean_bond_lengths_A": {"Al–N": 1.897, "Ga–N": 1.947, "In–N": 2.094}, "band_gap_eV": {"HSE06": 2.731, "HSE06 with spin–orbit coupling": 2.731}, "standard_errors_of_the_random_cells_mean_eV": {"valence_edge": 0.016, "conduction_edge": 0.006, "gap": 0.016}, "small_cells_HSE06_valleys_above_its_own_conduction_edge_eV": {"Γ": [0.0], "U": [2.19, 2.26, 2.2], "K": [2.82], "M": [3.23, 3.26, 3.22]}, "small_cells_r2SCAN_splitting_of_top_two_valence_bands_by_strain_and_its_low_symmetry_eV": 0.106, "small_cells_own_highest_level_above_the_valence_edge_eV": 0.111, "structure_before_relaxing": {"cell_A": [[6.364, 0.0, 0.0], [-3.182, 5.511, 0.0], [0.0, 0.0, 10.7]], "symbols": ["In", "N", "In", "N", "Ga", "N", "Al", "N", "In", "N", "Al", "N", "Al", "N", "Ga", "N", "Ga", "N", "Ga", "N", "In", "N", "Al", "N", "Ga", "N", "Al", "N", "Al", "N", "In", "N"], "positions_A": [[0.0, 1.837, 1.338], [0.0, 1.837, 3.344], [1.591, 0.919, 4.013], [1.591, 0.919, 0.669], [0.0, 1.837, 6.688], [0.0, 1.837, 8.694], [1.591, 0.919, 9.363], [1.591, 0.919, 6.019], [-1.591, 4.593, 1.338], [-1.591, 4.593, 3.344], [0.0, 3.674, 4.013], [0.0, 3.674, 0.669], [-1.591, 4.593, 6.688], [-1.591, 4.593, 8.694], [0.0, 3.674, 9.363], [0.0, 3.674, 6.019], [3.182, 1.837, 1.338], [3.182, 1.837, 3.344], [4.773, 0.919, 4.013], [4.773, 0.919, 0.669], [3.182, 1.837, 6.688], [3.182, 1.837, 8.694], [4.773, 0.919, 9.363], [4.773, 0.919, 6.019], [1.591, 4.593, 1.338], [1.591, 4.593, 3.344], [3.182, 3.674, 4.013], [3.182, 3.674, 0.669], [1.591, 4.593, 6.688], [1.591, 4.593, 8.694], [3.182, 3.674, 9.363], [3.182, 3.674, 6.019]]}, "structure_after_relaxing": {"cell_A": [[6.364, 0.0, 0.0], [-3.182, 5.511, 0.0], [0.0, 0.0, 10.723]], "symbols": ["In", "N", "In", "N", "Ga", "N", "Al", "N", "In", "N", "Al", "N", "Al", "N", "Ga", "N", "Ga", "N", "Ga", "N", "In", "N", "Al", "N", "Ga", "N", "Al", "N", "Al", "N", "In", "N"], "positions_A": [[-0.0, 1.843, 1.312], [-0.094, 1.957, 3.43], [1.592, 0.945, 4.117], [1.685, 0.942, 0.491], [-0.03, 1.834, 6.757], [-0.021, 1.789, 8.752], [1.6, 0.894, 9.327], [1.494, 0.845, 6.2], [-1.537, 4.584, 1.415], [-1.577, 4.456, 3.521], [-0.003, 3.678, 4.123], [0.119, 3.741, 0.477], [-1.6, 4.583, 6.691], [-1.522, 4.662, 8.589], [0.016, 3.703, 9.27], [-0.001, 3.706, 6.047], [3.191, 1.799, 1.315], [3.272, 1.924, 3.306], [4.774, 0.918, 4.026], [4.694, 0.826, 0.561], [3.219, 1.857, 6.76], [3.193, 1.71, 8.848], [4.756, 0.879, 9.371], [4.865, 0.835, 5.963], [1.564, 4.587, 1.39], [1.565, 4.549, 3.399], [3.176, 3.679, 4.032], [3.092, 3.627, 0.801], [1.592, 4.606, 6.639], [1.513, 4.699, 8.529], [3.152, 3.714, 9.426], [3.174, 3.811, 5.955]]}}, "superlattice_before_relaxing": {"cell_A": [[6.364, 0.0, 0.0], [-3.182, 5.511, 0.0], [0.0, 0.0, 31.626]], "symbols": ["Ga", "N", "Ga", "N", "Ga", "N", "Ga", "N", "Ga", "N", "Ga", "N", "Ga", "N", "Ga", "N", "Ga", "N", "Ga", "N", "Ga", "N", "Ga", "N", "Ga", "N", "Ga", "N", "Ga", "N", "Ga", "N", "Ga", "N", "Ga", "N", "Ga", "N", "Ga", "N", "Ga", "N", "Ga", "N", "Ga", "N", "Ga", "N", "In", "N", "In", "N", "Ga", "N", "Al", "N", "In", "N", "Al", "N", "Al", "N", "Ga", "N", "Ga", "N", "Ga", "N", "In", "N", "Al", "N", "Ga", "N", "Al", "N", "Al", "N", "In", "N", "In", "N", "In", "N", "In", "N", "Al", "N", "Ga", "N", "Ga", "N", "Ga", "N", "Al", "N"], "positions_A": [[0.0, 1.837, 1.291], [-0.0, 1.837, 3.243], [1.591, 0.919, 3.881], [1.591, 0.919, 0.652], [0.0, 1.837, 6.471], [-0.0, 1.837, 8.423], [1.591, 0.919, 9.062], [1.591, 0.919, 5.833], [0.0, 1.837, 11.652], [-0.0, 1.837, 13.604], [1.591, 0.919, 14.243], [1.591, 0.919, 11.014], [-1.591, 4.593, 1.291], [-1.591, 4.593, 3.243], [-0.0, 3.674, 3.881], [0.0, 3.674, 0.652], [-1.591, 4.593, 6.471], [-1.591, 4.593, 8.423], [-0.0, 3.674, 9.062], [0.0, 3.674, 5.833], [-1.591, 4.593, 11.652], [-1.591, 4.593, 13.604], [-0.0, 3.674, 14.243], [0.0, 3.674, 11.014], [3.182, 1.837, 1.291], [3.182, 1.837, 3.243], [4.773, 0.919, 3.881], [4.773, 0.919, 0.652], [3.182, 1.837, 6.471], [3.182, 1.837, 8.423], [4.773, 0.919, 9.062], [4.773, 0.919, 5.833], [3.182, 1.837, 11.652], [3.182, 1.837, 13.604], [4.773, 0.919, 14.243], [4.773, 0.919, 11.014], [1.591, 4.593, 1.291], [1.591, 4.593, 3.243], [3.182, 3.674, 3.881], [3.182, 3.674, 0.652], [1.591, 4.593, 6.471], [1.591, 4.593, 8.423], [3.182, 3.674, 9.062], [3.182, 3.674, 5.833], [1.591, 4.593, 11.652], [1.591, 4.593, 13.604], [3.182, 3.674, 14.243], [3.182, 3.674, 11.014], [-0.0, 1.843, 16.855], [-0.094, 1.957, 18.972], [1.592, 0.945, 19.659], [1.685, 0.942, 16.034], [-0.03, 1.834, 22.3], [-0.021, 1.789, 24.295], [1.6, 0.894, 24.87], [1.494, 0.845, 21.743], [-1.537, 4.584, 16.957], [-1.577, 4.456, 19.064], [-0.003, 3.678, 19.665], [0.119, 3.741, 16.02], [-1.6, 4.583, 22.233], [-1.522, 4.662, 24.131], [0.016, 3.703, 24.812], [-0.001, 3.706, 21.59], [3.191, 1.799, 16.858], [3.272, 1.924, 18.849], [4.774, 0.918, 19.568], [4.694, 0.826, 16.104], [3.219, 1.857, 22.302], [3.193, 1.71, 24.391], [4.756, 0.879, 24.914], [4.865, 0.835, 21.506], [1.564, 4.587, 16.933], [1.565, 4.549, 18.942], [3.176, 3.679, 19.574], [3.092, 3.627, 16.344], [1.592, 4.606, 22.181], [1.513, 4.699, 24.072], [3.152, 3.714, 24.968], [3.174, 3.811, 21.497], [-0.0, 1.843, 27.577], [-0.094, 1.957, 29.695], [1.592, 0.945, 30.382], [1.685, 0.942, 26.757], [-1.537, 4.584, 27.68], [-1.577, 4.456, 29.786], [-0.003, 3.678, 30.388], [0.119, 3.741, 26.742], [3.191, 1.799, 27.58], [3.272, 1.924, 29.572], [4.774, 0.918, 30.291], [4.694, 0.826, 26.826], [1.564, 4.587, 27.655], [1.565, 4.549, 29.664], [3.176, 3.679, 30.297], [3.092, 3.627, 27.066]]}, "superlattice_after_relaxing": {"cell_A": [[6.364, 0.0, 0.0], [-3.182, 5.511, 0.0], [0.0, 0.0, 31.626]], "symbols": ["Ga", "N", "Ga", "N", "Ga", "N", "Ga", "N", "Ga", "N", "Ga", "N", "Ga", "N", "Ga", "N", "Ga", "N", "Ga", "N", "Ga", "N", "Ga", "N", "Ga", "N", "Ga", "N", "Ga", "N", "Ga", "N", "Ga", "N", "Ga", "N", "Ga", "N", "Ga", "N", "Ga", "N", "Ga", "N", "Ga", "N", "Ga", "N", "In", "N", "In", "N", "Ga", "N", "Al", "N", "In", "N", "Al", "N", "Al", "N", "Ga", "N", "Ga", "N", "Ga", "N", "In", "N", "Al", "N", "Ga", "N", "Al", "N", "Al", "N", "In", "N", "In", "N", "In", "N", "In", "N", "Al", "N", "Ga", "N", "Ga", "N", "Ga", "N", "Al", "N"], "positions_A": [[-0.031, 1.826, 1.319], [-0.019, 1.823, 3.259], [1.584, 0.895, 3.862], [1.582, 0.894, 0.835], [0.001, 1.825, 6.467], [0.003, 1.834, 8.415], [1.591, 0.916, 9.062], [1.588, 0.905, 5.817], [0.0, 1.838, 11.656], [-0.0, 1.841, 13.611], [1.615, 0.938, 14.229], [1.593, 0.924, 11.01], [-1.608, 4.533, 1.296], [-1.6, 4.554, 3.245], [-0.003, 3.657, 3.89], [-0.002, 3.648, 0.609], [-1.592, 4.585, 6.471], [-1.589, 4.591, 8.417], [-0.002, 3.669, 9.063], [-0.001, 3.665, 5.834], [-1.593, 4.598, 11.652], [-1.595, 4.603, 13.605], [0.024, 3.699, 14.201], [0.0, 3.677, 11.012], [3.191, 1.829, 1.327], [3.189, 1.826, 3.264], [4.769, 0.893, 3.897], [4.756, 0.893, 0.628], [3.175, 1.823, 6.469], [3.18, 1.832, 8.415], [4.775, 0.919, 9.054], [4.77, 0.903, 5.839], [3.189, 1.845, 11.64], [3.196, 1.854, 13.582], [4.763, 0.916, 14.246], [4.778, 0.927, 10.997], [1.588, 4.561, 1.269], [1.589, 4.57, 3.226], [3.175, 3.657, 3.901], [3.162, 3.633, 0.559], [1.587, 4.581, 6.483], [1.59, 4.589, 8.426], [3.185, 3.67, 9.054], [3.176, 3.665, 5.842], [1.599, 4.602, 11.628], [1.607, 4.611, 13.564], [3.169, 3.683, 14.24], [3.188, 3.678, 10.997], [0.0, 1.872, 16.924], [-0.082, 1.979, 19.027], [1.614, 0.965, 19.661], [1.703, 0.989, 16.153], [-0.026, 1.854, 22.293], [-0.022, 1.796, 24.289], [1.599, 0.9, 24.859], [1.5, 0.863, 21.747], [-1.576, 4.593, 16.949], [-1.572, 4.478, 19.065], [0.009, 3.709, 19.669], [0.113, 3.76, 16.105], [-1.593, 4.603, 22.238], [-1.519, 4.668, 24.133], [0.015, 3.706, 24.812], [0.004, 3.731, 21.593], [3.202, 1.87, 16.894], [3.288, 1.973, 18.876], [4.783, 0.94, 19.579], [4.688, 0.872, 16.198], [3.222, 1.876, 22.303], [3.193, 1.716, 24.391], [4.757, 0.884, 24.904], [4.865, 0.85, 21.517], [1.592, 4.601, 16.92], [1.59, 4.569, 18.944], [3.188, 3.715, 19.606], [3.093, 3.649, 16.185], [1.593, 4.624, 22.188], [1.511, 4.704, 24.076], [3.152, 3.721, 24.957], [3.179, 3.835, 21.519], [-0.005, 1.829, 27.569], [-0.1, 1.917, 29.692], [1.604, 0.922, 30.366], [1.677, 0.934, 26.743], [-1.545, 4.578, 27.663], [-1.59, 4.433, 29.772], [-0.007, 3.653, 30.343], [0.116, 3.731, 26.745], [3.189, 1.786, 27.548], [3.267, 1.892, 29.527], [4.749, 0.9, 30.288], [4.695, 0.816, 26.811], [1.564, 4.582, 27.644], [1.565, 4.53, 29.655], [3.169, 3.631, 30.262], [3.087, 3.619, 27.054]]}, "run_times": ["r²SCAN+rVV10 relaxation of the 32-atom cell in our DFT code (32 atoms): 22 s on 16 vCPUs (Intel Xeon).", "HSE06 levels of the 32-atom cell in our DFT code (32 atoms): 35 s on 16 vCPUs (Intel Xeon).", "r²SCAN+rVV10 relaxation of a random cell of 256 atoms in our DFT code, 6 runs (256 atoms): 125 to 974 s each on 32 vCPUs (AMD EPYC, Intel Xeon).", "HSE06 levels of a random cell of 256 atoms in our DFT code, 6 runs (256 atoms): 116 to 384 s each on 32 vCPUs (AMD EPYC, Intel Xeon)."]}